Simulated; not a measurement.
{"step": "HF* → F* + H*", "covered_by": "CO*, 4 in the cell, or 3.9 a nm²", "face": "Ru(0001)", "about": "Part of a network of reactions for the thermal atomic layer deposition of Ru on itself. The slab was cut from the crystal at rev-vdW-DF2's lattice (a = 2.711, c = 4.276 Å), and is 6.4 Å thick, with its lowest 50% of atoms held. In rev-vdW-DF2's tests of this slab with Cl, CO and an adatom, a finer k-mesh than the energies' moved an energy of adsorption by up to 0.01 eV (0.5%), a wider cell (where the site was the same) by 0.01 eV (0.6%), and more held layers by 0.07 eV (3.3%), where the percentages are of those energies' mean size.", "method": "Plane-wave PAW DFT in our DFT code. rev-vdW-DF2 made the structures and vibrations, from starts that learned potentials proposed, and r²SCAN+rVV10, optB88-vdW and RPBE are single points on those structures. optB88-vdW is close kin to rev-vdW-DF2, so their agreement shows little. RPBE has no dispersion, so it binds large fragments too weakly, to the slab and to each other. A star marks what is adsorbed. Energies are electronic, with no zero-point energy unless they say so. PET-MAD ran with D3 dispersion. The slab is Ru64, with its lowest 32 atoms held, in a cell of 1.02 nm² by 22.5 Å, with a dipole correction. Its k-mesh is 2×2 shifted for structures and 3×3 shifted for energies, which are extrapolated from a Gaussian smearing of 0.2 eV. Each energy had a search for lower electronic states. rev-vdW-DF2's also tested for a magnet, and the other methods have spin only where it found one. In a bond or a structure the slab's atoms are marked (s) and the layer's (l), and z is from the slab's highest atom under the layer alone. Atoms count as bonded within 1.22 times the sum of their covalent radii plus 0.1 Å, and hollows of different stacking aren't told apart. Wavenumbers are with the slab held still, so by the reduced mass the stretch of a bond to one of its atoms is too low, by up to about half where that atom is much the lighter. The layer is held still too, so the stretch of a heavy atom's bond to one of its light atoms can be several times too low. The layer's copies are spectators, and whatever the equation names is added to them. Every structure has that same count, which stay whole on the slab but are arranged anew, and its energy is taken against the layer alone, as its own search arranged it, which needn't be the lowest way. What is added can squeeze the spectators into the rest of a small cell, which can cost more than on a wide face at this coverage. Only a metal atom that is added, bare or in a complex, may bond to spectators, and not if one of its ligands is their like. Any other bond to one counts as another species, and so as another step. Whether such a layer would form, or last at a process's temperature, isn't tested here. Each reactant and product is at its lowest found, in a cell of its own with the whole layer.", "the_layer_alone_in_rev-vdW-DF2": {"copies_by_their_bonds": {"C to 1 Ru": 4}}, "search": "The learned potential PET-MAD began 18 scans and 40 guesses with the bonds half made, tried tops in 64 further arrangements of the spectators, and refined the lowest. DFT tried 3 of its lowest paths, and a lower one may exist. Moves between sites, of the spectators too, are taken to be faster than the step.", "known_errors": ["Against 15 barriers of small molecules on Ru, Rh, Ir and NiAl, derived from measurements (three are those of functionals that match molecular beams, one of them RPBE), the mean absolute error was 0.41 eV (46% of the mean size) in rev-vdW-DF2, 0.50 (55%) in r²SCAN+rVV10, 0.35 (39%) in optB88-vdW and 0.16 (18%) in RPBE. On average rev-vdW-DF2 put the 7 from the gas 0.56 eV (77%) too low, the 5 splittings on the surface 0.29 eV (31%) too low and the 3 recombinations 0.28 eV (22%) too high. In rev-vdW-DF2, 29 differences between them of over 0.2 eV (0.87 on average) were 58% off, and 86% had the right sign. So rev-vdW-DF2 missed our pass mark (0.2 eV and 25%, with differences under 50% off and 85% right in sign). RPBE met it. Trends between faces are barely tested. No measured case had a halogen, a precursor or a large ligand, or was on Mo or a silicide.", "That check is of clean faces. Among spectators only two values were checked, water's binding among O on Ru and CO's barrier to burning among O on Rh (with 0.44 of a layer, against the measured 0.5), and the mean absolute error was 0.18 eV (20% of the mean size) in rev-vdW-DF2, 0.33 (37%) in r²SCAN+rVV10, 0.18 (21%) in optB88-vdW and 0.27 (30%) in RPBE. These are too few for a pass.", "A lower arrangement may exist. A fragment that is no step's reactant has seldom had such a start.", "Of 161 random states and tops on covered faces, a search twice as long from another seed found one lower by over 0.1 eV for 29 (18%), by 1.12 eV at most, and only a higher one for 25. It found one for 1 of the 2 that had none.", "In 14 random cases with no spin in the narrower cells, VASP's r²SCAN+rVV10 gave the saddles' heights over their two ends within 0.008 eV of this program's on average (1.0% of their mean size), and 0.04 eV at worst."], "outcome": "The top is a saddle that was converged on DFT's forces, with a negative curvature along its mode. DFT relaxations from its two sides gave the structures before and after it. Those could stop at 0.05 eV/Å, so either may be a shelf and no true minimum.", "top_above_the_reactants_eV": {"covered": {"rev-vdW-DF2": 0.56, "r²SCAN+rVV10": 0.55, "optB88-vdW": 0.54, "RPBE": 0.45, "range": "0.11 eV, 21% of their mean size (0.02 eV without RPBE)"}, "clean": {"rev-vdW-DF2": 0.35, "r²SCAN+rVV10": 0.36, "optB88-vdW": 0.38, "RPBE": 0.48}}, "top_above_the_free_molecule_eV": {"covered": {"rev-vdW-DF2": 0.12, "r²SCAN+rVV10": 0.0, "optB88-vdW": 0.13, "RPBE": 0.58, "range": "0.58 eV, 280% of their mean size (0.13 eV without RPBE)", "signs": "too near zero to tell"}, "clean": {"rev-vdW-DF2": 0.13, "r²SCAN+rVV10": 0.03, "optB88-vdW": 0.15, "RPBE": 0.52}}, "top_above_the_products_eV": {"covered": {"rev-vdW-DF2": 1.12, "r²SCAN+rVV10": 1.26, "optB88-vdW": 1.14, "RPBE": 1.02, "range": "0.24 eV, 21% of their mean size (0.14 eV without RPBE)"}, "clean": {"rev-vdW-DF2": 1.14, "r²SCAN+rVV10": 1.31, "optB88-vdW": 1.16, "RPBE": 1.05}}, "reaction_energy_eV": {"covered": {"rev-vdW-DF2": -0.56, "r²SCAN+rVV10": -0.71, "optB88-vdW": -0.61, "RPBE": -0.57, "range": "0.15 eV, 24% of their mean size (0.15 eV without RPBE)", "signs": "agree"}, "clean": {"rev-vdW-DF2": -0.79, "r²SCAN+rVV10": -0.95, "optB88-vdW": -0.78, "RPBE": -0.57}}, "rise_of_the_top_from_the_clean_face_eV": {"rev-vdW-DF2": -0.01, "r²SCAN+rVV10": -0.04, "optB88-vdW": -0.02, "RPBE": 0.06, "range": "0.10 eV, of values near zero (0.03 eV without RPBE)", "signs": "differ, but only by RPBE's"}, "rates": {"about": "By transition-state theory, at kT/h over the highest in free energy of the top and the two sides, with no tunnelling, diffusion or count of equivalent paths. Where two fragments meet, a constant is per site, and is to be multiplied by both coverages. The adsorbate's atoms vibrate harmonically on a rigid slab, with imaginary modes and those under 50 cm⁻¹ raised to that, which understates the entropy of what is loosely bound. They leave out the layer's own vibrations and the entropy of its arrangements.", "°C": [200, 300, 400], "forward": {"rev-vdW-DF2_zero_point_change_to_the_top_eV": -0.18, "rev-vdW-DF2_prefactor_over_the_top_at_300_°C_per_s": "6.1e+12", "log10_rate_constant_per_s": {"rev-vdW-DF2": [8.6, 9.4, 10.0], "r²SCAN+rVV10": [8.8, 9.5, 10.1], "optB88-vdW": [8.9, 9.6, 10.1], "RPBE": [9.8, 10.4, 10.8], "range": [1.2, 1.0, 0.8], "range_without_RPBE": [0.3, 0.2, 0.1]}}, "backward": {"rev-vdW-DF2_zero_point_change_to_the_top_eV": -0.07, "rev-vdW-DF2_prefactor_over_the_top_at_300_°C_per_s": "9.7e+12", "log10_rate_constant_per_s": {"rev-vdW-DF2": [1.7, 3.7, 5.1], "r²SCAN+rVV10": [0.2, 2.5, 4.1], "optB88-vdW": [1.5, 3.5, 5.0], "RPBE": [2.8, 4.7, 6.0], "range": [2.6, 2.2, 1.9], "range_without_RPBE": [1.5, 1.2, 1.0]}}, "from_the_gas": {"about": "Of an ideal gas that is trapped at every collision, and then either leaves or takes this step, on 15 sites a nm². It assumes a free way to where the path begins, which may be a ready hole in the layer, so the real chance may be orders of magnitude lower.", "collisions_per_site_and_s_at_10_Pa": [18000.0, 16000.0, 15000.0], "log10_chance_per_collision_if_the_way_in_is_free": {"rev-vdW-DF2": [-2.5, -2.4, -2.3], "r²SCAN+rVV10": [-1.2, -1.3, -1.4], "optB88-vdW": [-2.6, -2.5, -2.4], "RPBE": [-7.4, -6.4, -5.7], "range": [6.2, 5.1, 4.3], "range_without_RPBE": [1.4, 1.2, 1.0]}}}, "in_rev-vdW-DF2": {"apart": {"HF*": "F to 1 Ru", "F*": "F to 3 Ru", "H*": "H to 3 Ru"}, "along_the_path": {"before": {"eV_against_the_top_on_the_structures_mesh": -0.33, "parting_F1–H2_Å": 0.96, "bonded": "no bond to the slab"}, "top": {"eV_against_the_top_on_the_structures_mesh": 0.0, "parting_F1–H2_Å": 1.33, "bonded": "F to 1 Ru; H to 1 Ru"}, "after": {"eV_against_the_top_on_the_structures_mesh": -0.79, "parting_F1–H2_Å": 2.94, "bonded": "F to 3 Ru; H to 3 Ru"}}, "at_the_top": {"bonds_to_the_slab_Å": {"F1–Ru(s)": [2.12], "H2–Ru(s)": [1.82]}, "bader_charge_e": -0.37, "bader_charges_e": {"F1": -0.63, "H2": 0.25}, "work_function_eV": {"the_layer_alone": 5.94, "with_it": 6.09}, "wavenumbers_cm-1": "755i 83 274 411 505 911", "to_the_nearest_spectators_Å": ["H2–C(l) 2.02", "F1–C(l) 3.15", "F1–C(l) 4.44"], "structure_Å": "F1 0.00 0.00 1.97; H2 1.19 -0.02 1.37; Ru(s) -0.28 -0.25 -0.12; Ru(s) 2.45 -0.27 0.08; C(l) 3.12 -0.40 1.83; C(l) -1.69 -2.65 1.88; C(l) -0.31 4.43 1.89"}}, "notes": ["HF* is bound differently on the clean face (no bond to the slab), so the two faces' values are of unlike states.", "In RPBE the reactant lies above the free molecule at this structure, so barriers and rates from that state mean little there."], "doubts": ["The barrier to getting through the layer from the gas has no estimate here, and may be what limits this step."], "run_times": ["a search for a fragment's layers with the learned potential PET-MAD (104 atoms): 2,716 s on 16 vCPUs (AMD EPYC).", "anneals by molecular dynamics, and relaxations with a learned potential, and not DFT (72 atoms): 202 s on one shared H100.", "relaxations with a learned potential, and not DFT (72 atoms): 1 s on one shared H100.", "rev-vdW-DF2 relaxation of a slab in our DFT code, 4 runs (72 atoms): 74 to 137 s each on 16 vCPUs (AMD EPYC).", "rev-vdW-DF2 single point on a slab in our DFT code, with a search for lower electronic states, 3 runs (72 to 74 atoms): 20 to 353 s each on 16 vCPUs (AMD EPYC, Intel Xeon).", "a search for a fragment's poses with the learned potential PET-MAD (66 atoms): 107 s on 16 vCPUs (AMD EPYC).", "a search for a step's saddles with the learned potential PET-MAD, 2 runs (66 to 74 atoms): 487 to 843 s each on 16 vCPUs (AMD EPYC).", "a search for a fragment's poses among spectators with the learned potential PET-MAD (74 atoms): 473 s on 16 vCPUs (Intel Xeon).", "rev-vdW-DF2 search for a saddle and its ends in our DFT code, with the learned potential PET-MAD choosing the steps (74 atoms): 550 s on 16 vCPUs (AMD EPYC).", "r²SCAN+rVV10 single point on a slab in our DFT code, with a search for lower electronic states, 2 runs (72 to 74 atoms): 102 to 195 s each on 16 vCPUs (AMD EPYC, Intel Xeon).", "optB88-vdW single point on a slab in our DFT code, with a search for lower electronic states, 2 runs (72 to 74 atoms): 41 to 67 s each on 16 vCPUs (AMD EPYC).", "RPBE single point on a slab in our DFT code, with a search for lower electronic states, 2 runs (72 to 74 atoms): 32 to 35 s each on 16 vCPUs (AMD EPYC).", "rev-vdW-DF2 force constants of an adsorbate by finite differences in our DFT code (74 atoms): 224 s on 16 vCPUs (AMD EPYC)."]}